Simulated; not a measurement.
{"formula": "TiGa", "space_group": "P4/mmm", "property": "surface energy and work function", "of": {"face": "(1 0 1)", "termination": "TiGa, with TiGa at 2.28 Å beneath it as cut"}, "method": {"name": "r²SCAN on a slab", "program": "dft", "known_error": "In our r²SCAN tests, work functions were 0.2 eV too low on average and up to 0.7 (37 faces of 16 crystals), and five elements' mean surface energies within 21% of measurement; compounds' are untested."}, "notes": ["The surface stress is rough: in our test on one face of a metal, it went from 0.8 to 1.9 N/m with the mesh and the thickness.", "The cut breaks 29.6 Ti–Ga (2.79 Å), 7.4 Ga–Ga (2.80 Å) and 7.4 Ti–Ti (2.80 Å) bonds per nm², for the two new faces together.", "The slab is bare and stoichiometric. A learned potential (PET-OMat) chose its cut and starting positions, from which r²SCAN relaxed it. A reconstruction may have been missed, and no other thickness was tried."], "values": {"surface_energy_J_per_m2": 1.71, "work_function_eV": 4.36, "tensile_surface_stress_averaged_over_directions_N_per_m": 1.9, "outer_atoms_move_out_from_slab_middle_A": {"Ti": -0.07, "Ga": 0.1}}, "structure": {"cell": {"a": 2.795, "c": 3.95}, "sites": [["Ti", "1a", 0, 0, 0], ["Ga", "1d", 0.5, 0.5, 0.5]], "relaxed_in": "r²SCAN", "starting_structure": "a calculated one from the Materials Project", "slab": {"atoms": 14, "thickness_A": 16.0, "surface_cell": {"a": 2.8, "b": 4.84, "gamma": 90.0}}}, "ground_state": {"method": "r²SCAN", "program": "dft", "energy_above_hull_meV_per_atom": 0, "magnetic_order": "none"}, "run_times": {"this_property": ["The learned potential PET-OMat, first guess at the structure, which DFT may not use (2 atoms): 16 s on 4 vCPUs (AMD EPYC).", "The learned potential PET-OMat, screening and relaxations of candidate slabs, 3 runs (at most 112 atoms): from 20 s (1 face) to 50 s (12 faces) on 16 vCPUs (AMD EPYC), summing to 91 s.", "r²SCAN relaxation in a fixed cell, 2 runs (cell with vacuum): 22 s (8 atoms, 169 k-points, 5 steps) and 29 s (16 atoms, 100 k-points, 4 steps) on 4 vCPUs (AMD EPYC).", "r²SCAN relaxation in a fixed cell (14 atoms, 104 k-points, cell with vacuum, 4 steps): 11 s on 16 vCPUs (AMD EPYC).", "r²SCAN single point, 6 runs: from 10 s (2 atoms, 6,800 k-points) to 67 s (14 atoms, 240 k-points, cell with vacuum) on 4 vCPUs, summing to 2.8 min.", "Together these used 43 vCPU-minutes.", "These runs were for 3 cuts of its faces together."]}}